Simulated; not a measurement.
{"step": "N2H4* → NH2NH* + H*", "covered_by": "NH*, 6 in the cell, or 5.9 a nm²", "face": "Ru(0001)", "about": "Part of a network of reactions for the thermal atomic layer deposition of Ru on itself. The slab was cut from the crystal at rev-vdW-DF2's lattice (a = 2.711, c = 4.276 Å), and is 6.4 Å thick, with its lowest 50% of atoms held. In rev-vdW-DF2's tests of this slab with Cl, CO and an adatom, a finer k-mesh than the energies' moved an energy of adsorption by up to 0.01 eV (0.5%), a wider cell (where the site was the same) by 0.01 eV (0.6%), and more held layers by 0.07 eV (3.3%), where the percentages are of those energies' mean size.", "method": "Plane-wave PAW DFT in our DFT code. rev-vdW-DF2 made the structures and vibrations, from starts that learned potentials proposed, and r²SCAN+rVV10, optB88-vdW and RPBE are single points on those structures. optB88-vdW is close kin to rev-vdW-DF2, so their agreement shows little. RPBE has no dispersion, so it binds large fragments too weakly, to the slab and to each other. A star marks what is adsorbed. Energies are electronic, with no zero-point energy unless they say so. PET-MAD ran with D3 dispersion. The slab is Ru64, with its lowest 32 atoms held, in a cell of 1.02 nm² by 22.5 Å, with a dipole correction. Its k-mesh is 2×2 shifted for structures and 3×3 shifted for energies, which are extrapolated from a Gaussian smearing of 0.2 eV. Each energy had a search for lower electronic states. rev-vdW-DF2's also tested for a magnet, and the other methods have spin only where it found one. In a bond or a structure the slab's atoms are marked (s) and the layer's (l), and z is from the slab's highest atom under the layer alone. Atoms count as bonded within 1.22 times the sum of their covalent radii plus 0.1 Å, and hollows of different stacking aren't told apart. Wavenumbers are with the slab held still, so by the reduced mass the stretch of a bond to one of its atoms is too low, by up to about half where that atom is much the lighter. The layer is held still too, so the stretch of a heavy atom's bond to one of its light atoms can be several times too low. The layer's copies are spectators, and whatever the equation names is added to them. Every structure has that same count, which stay whole on the slab but are arranged anew, and its energy is taken against the layer alone, as its own search arranged it, which needn't be the lowest way. What is added can squeeze the spectators into the rest of a small cell, which can cost more than on a wide face at this coverage. Only a metal atom that is added, bare or in a complex, may bond to spectators, and not if one of its ligands is their like. Any other bond to one counts as another species, and so as another step. Whether such a layer would form, or last at a process's temperature, isn't tested here. Each reactant and product is at its lowest found, in a cell of its own with the whole layer.", "the_layer_alone_in_rev-vdW-DF2": {"copies_by_their_bonds": {"N to 3 Ru": 6}}, "search": "The learned potential PET-MAD began 18 scans and 40 guesses with the bonds half made, tried tops in 64 further arrangements of the spectators, and refined the lowest. DFT tried 3 of its lowest paths, and a lower one may exist. Moves between sites, of the spectators too, are taken to be faster than the step.", "known_errors": ["Against 15 barriers of small molecules on Ru, Rh, Ir and NiAl, derived from measurements (three are those of functionals that match molecular beams, one of them RPBE), the mean absolute error was 0.41 eV (46% of the mean size) in rev-vdW-DF2, 0.50 (55%) in r²SCAN+rVV10, 0.35 (39%) in optB88-vdW and 0.16 (18%) in RPBE. On average rev-vdW-DF2 put the 7 from the gas 0.56 eV (77%) too low, the 5 splittings on the surface 0.29 eV (31%) too low and the 3 recombinations 0.28 eV (22%) too high. In rev-vdW-DF2, 29 differences between them of over 0.2 eV (0.87 on average) were 58% off, and 86% had the right sign. So rev-vdW-DF2 missed our pass mark (0.2 eV and 25%, with differences under 50% off and 85% right in sign). RPBE met it. Trends between faces are barely tested. No measured case had a halogen, a precursor or a large ligand, or was on Mo or a silicide.", "That check is of clean faces. Among spectators only two values were checked, water's binding among O on Ru and CO's barrier to burning among O on Rh (with 0.44 of a layer, against the measured 0.5), and the mean absolute error was 0.18 eV (20% of the mean size) in rev-vdW-DF2, 0.33 (37%) in r²SCAN+rVV10, 0.18 (21%) in optB88-vdW and 0.27 (30%) in RPBE. These are too few for a pass.", "A lower arrangement may exist. A fragment that is no step's reactant has seldom had such a start.", "Of 161 random states and tops on covered faces, a search twice as long from another seed found one lower by over 0.1 eV for 29 (18%), by 1.12 eV at most, and only a higher one for 25. It found one for 1 of the 2 that had none.", "In 14 random cases with no spin in the narrower cells, VASP's r²SCAN+rVV10 gave the saddles' heights over their two ends within 0.008 eV of this program's on average (1.0% of their mean size), and 0.04 eV at worst."], "outcome": "The top is a saddle that was converged on DFT's forces, with a negative curvature along its mode. DFT relaxations from its two sides gave the structures before and after it. Those could stop at 0.05 eV/Å, so either may be a shelf and no true minimum.", "top_above_the_reactants_eV": {"covered": {"rev-vdW-DF2": 0.7, "r²SCAN+rVV10": 0.75, "optB88-vdW": 0.74, "RPBE": 0.76, "range": "0.06 eV, 8% of their mean size (0.05 eV without RPBE)"}, "clean": {"rev-vdW-DF2": 0.86, "r²SCAN+rVV10": 0.93, "optB88-vdW": 0.9, "RPBE": 0.92}}, "top_above_the_free_molecule_eV": {"covered": {"rev-vdW-DF2": -0.59, "r²SCAN+rVV10": -0.64, "optB88-vdW": -0.49, "RPBE": 0.46, "range": "1.10 eV, 202% of their mean size (0.15 eV without RPBE)", "signs": "differ, but only by RPBE's"}, "clean": {"rev-vdW-DF2": -0.87, "r²SCAN+rVV10": -0.98, "optB88-vdW": -0.78, "RPBE": 0.13}}, "top_above_the_products_eV": {"covered": {"rev-vdW-DF2": 1.29, "r²SCAN+rVV10": 1.38, "optB88-vdW": 1.25, "RPBE": 1.14, "range": "0.24 eV, 19% of their mean size (0.13 eV without RPBE)"}, "clean": {"rev-vdW-DF2": 1.6, "r²SCAN+rVV10": 1.74, "optB88-vdW": 1.58, "RPBE": 1.53}}, "reaction_energy_eV": {"covered": {"rev-vdW-DF2": -0.59, "r²SCAN+rVV10": -0.63, "optB88-vdW": -0.51, "RPBE": -0.38, "range": "0.25 eV, 47% of their mean size (0.12 eV without RPBE)", "signs": "agree"}, "clean": {"rev-vdW-DF2": -0.74, "r²SCAN+rVV10": -0.81, "optB88-vdW": -0.68, "RPBE": -0.61}}, "rise_of_the_top_from_the_clean_face_eV": {"rev-vdW-DF2": 0.28, "r²SCAN+rVV10": 0.35, "optB88-vdW": 0.28, "RPBE": 0.32, "range": "0.07 eV, 23% of their mean size (0.07 eV without RPBE)", "signs": "agree"}, "rates": {"about": "By transition-state theory, at kT/h over the highest in free energy of the top and the two sides, with no tunnelling, diffusion or count of equivalent paths. Where two fragments meet, a constant is per site, and is to be multiplied by both coverages. The adsorbate's atoms vibrate harmonically on a rigid slab, with imaginary modes and those under 50 cm⁻¹ raised to that, which understates the entropy of what is loosely bound. They leave out the layer's own vibrations and the entropy of its arrangements.", "°C": [200, 300, 400], "forward": {"rev-vdW-DF2_zero_point_change_to_the_top_eV": -0.23, "rev-vdW-DF2_prefactor_over_the_top_at_300_°C_per_s": "5.4e+12", "log10_rate_constant_per_s": {"rev-vdW-DF2": [7.6, 8.5, 9.2], "r²SCAN+rVV10": [7.0, 8.1, 8.9], "optB88-vdW": [7.2, 8.2, 8.9], "RPBE": [7.0, 8.1, 8.8], "range": [0.6, 0.4, 0.4], "range_without_RPBE": [0.6, 0.4, 0.3]}}, "backward": {"rev-vdW-DF2_zero_point_change_to_the_top_eV": -0.08, "rev-vdW-DF2_prefactor_over_the_top_at_300_°C_per_s": "2.0e+13", "log10_rate_constant_per_s": {"rev-vdW-DF2": [0.4, 2.7, 4.4], "r²SCAN+rVV10": [-0.6, 1.9, 3.7], "optB88-vdW": [0.8, 3.0, 4.6], "RPBE": [1.9, 4.0, 5.5], "range": [2.5, 2.1, 1.8], "range_without_RPBE": [1.4, 1.1, 0.9]}}, "from_the_gas": {"about": "Of an ideal gas that is trapped at every collision, and then either leaves or takes this step, on 15 sites a nm². It assumes a free way to where the path begins, which may be a ready hole in the layer, so the real chance may be orders of magnitude lower.", "collisions_per_site_and_s_at_10_Pa": [14000.0, 13000.0, 12000.0], "log10_chance_per_collision_if_the_way_in_is_free": {"rev-vdW-DF2": [0.0, 0.0, 0.0], "r²SCAN+rVV10": [0.0, 0.0, 0.0], "optB88-vdW": [0.0, 0.0, -0.1], "RPBE": [-7.6, -7.0, -6.5], "range": [7.6, 7.0, 6.5], "range_without_RPBE": [0.0, 0.0, 0.1]}}}, "in_rev-vdW-DF2": {"apart": {"N2H4*": "N to 1 Ru (×2)", "H*": "H to 3 Ru", "NH2NH*": "N to 2 Ru; N to 1 Ru"}, "along_the_path": {"before": {"eV_against_the_top_on_the_structures_mesh": -0.72, "parting_N1–H2_Å": 1.03, "bonded": "N to 1 Ru (×2)"}, "top": {"eV_against_the_top_on_the_structures_mesh": 0.0, "parting_N1–H2_Å": 1.5, "bonded": "N to 1 Ru (×2); H to 1 Ru"}, "after": {"eV_against_the_top_on_the_structures_mesh": -0.53, "parting_N1–H2_Å": 2.32, "bonded": "N to 1 Ru (×2); H to 3 Ru"}}, "at_the_top": {"bonds_to_the_slab_Å": {"N1–Ru(s)": [2.14], "H2–Ru(s)": [1.76], "N4–Ru(s)": [2.19]}, "own_bonds_Å": {"N1–H3": 1.03, "N1–N4": 1.44, "N4–H5": 1.03, "N4–H6": 1.03}, "bader_charge_e": -0.18, "bader_charges_e": {"N1": -0.67, "H2": 0.12, "H3": 0.33, "N4": -0.69, "H5": 0.37, "H6": 0.36}, "work_function_eV": {"the_layer_alone": 3.56, "with_it": 3.03}, "wavenumbers_cm-1": "868i 163 185 301 362 408 488 558 625 887 1019 1072 1165 1275 1526 3249 3277 3344", "to_the_nearest_spectators_Å": ["H2–N(l) 2.49", "H6–N(l) 3.22", "N1–N(l) 3.46"], "structure_Å": "N1 0.00 0.00 1.90; H2 -1.19 0.70 1.31; H3 0.67 0.19 2.66; N4 -0.49 -1.35 1.95; H5 0.22 -2.01 2.28; H6 -1.35 -1.42 2.53; Ru(s) 0.41 0.43 -0.15; Ru(s) -2.26 0.51 -0.08; Ru(s) -0.83 -1.85 -0.15; N(l) -3.62 1.20 1.20; N(l) -3.55 -3.36 1.20; N(l) 3.17 -1.15 1.14"}}, "doubts": ["The barrier to getting through the layer from the gas has no estimate here, and may be what limits this step."], "run_times": ["a search for a fragment's layers with the learned potential PET-MAD (104 atoms): 1,012 s on 16 vCPUs (AMD EPYC).", "anneals by molecular dynamics, and relaxations with a learned potential, and not DFT (76 atoms): 72 s on one shared H100.", "relaxations with a learned potential, and not DFT (76 atoms): 1 s on one shared H100.", "rev-vdW-DF2 relaxation of a slab in our DFT code, 4 runs (76 atoms): 35 to 54 s each on 16 vCPUs (AMD EPYC).", "rev-vdW-DF2 single point on a slab in our DFT code, with a search for lower electronic states, 3 runs (76 to 82 atoms): 16 to 350 s each on 16 vCPUs (AMD EPYC, Intel Xeon).", "a search for a fragment's poses with the learned potential PET-MAD (70 atoms): 143 s on 16 vCPUs (AMD EPYC).", "a search for a step's saddles with the learned potential PET-MAD, 2 runs (70 to 82 atoms): 629 to 1,416 s each on 16 vCPUs (AMD EPYC, Intel Xeon).", "a search for a fragment's poses among spectators with the learned potential PET-MAD (82 atoms): 232 s on 16 vCPUs (AMD EPYC).", "rev-vdW-DF2 search for a saddle and its ends in our DFT code, with the learned potential PET-MAD choosing the steps (82 atoms): 1,008 s on 16 vCPUs (AMD EPYC).", "r²SCAN+rVV10 single point on a slab in our DFT code, with a search for lower electronic states, 2 runs (76 to 82 atoms): 106 to 148 s each on 16 vCPUs (AMD EPYC).", "optB88-vdW single point on a slab in our DFT code, with a search for lower electronic states, 2 runs (76 to 82 atoms): 42 to 49 s each on 16 vCPUs (AMD EPYC).", "RPBE single point on a slab in our DFT code, with a search for lower electronic states, 2 runs (76 to 82 atoms): 30 to 98 s each on 16 vCPUs (AMD EPYC, Intel Xeon).", "rev-vdW-DF2 force constants of an adsorbate by finite differences in our DFT code (82 atoms): 491 s on 16 vCPUs (AMD EPYC)."]}